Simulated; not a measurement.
{"formula": "V7Au", "space_group": "I4/mmm", "property": "magnetic moments under pressure", "method": {"name": "r²SCAN, from cells of slightly less and more volume with the shape and atoms relaxed, at 0 K", "program": "dft", "known_error": "In our tests of r²SCAN on three strongly magnetic metals, the net moment's fall with pressure was within 12% of the measured one in two of them, but three times too small in YFe₂, and in 29 crystals whose d ln m/d ln V was 1 or more, another meta-GGA found no magnetic order in half, and typically differed by a factor of two in the rest."}, "notes": ["The values leave out spin–orbit coupling."], "caution": "The crystal's structure or ground state is in some doubt; see the notes after the results.", "structure": {"cell": {"a": 4.24, "c": 12.141}, "sites": [["V", "2a", 0, 0, 0], ["V", "4e", 0, 0, 0.2449], ["V", "8g", 0, 0.5, 0.1325], ["Au", "2b", 0, 0, 0.5]], "relaxed_in": "r²SCAN", "starting_structure": "a calculated one from the Alexandria database"}, "values": {"log_moment_slope_with_log_volume": null, "hydrostatic_bulk_modulus_GPa": 173}, "ground_state": {"method": "r²SCAN", "program": "dft", "energy_above_hull_meV_per_atom": 21, "magnetic_order": "antiferromagnetic", "kind_of_order_is_decided_in_this_method": false}, "notes_on_the_results": {"notes": ["With 2% less and more volume (steps of 0.02 in ln V), and the shape and atoms relaxed, in the same magnetic order, the pressure changes by +3.66 and −3.27 GPa, which is a bulk modulus of 173 GPa. Each 1% of volume changes a by 0.35% and c by 0.30%.", "The moments are lost when squeezed, so no slope is given. From the squeezed cell to the stretched one, the integral of the spin density's size is 0.000, 0.272 and 0.410 μB per atom.", "The remaining notes are on the crystal's structure and ground state.", "Another structure of this formula, one built by analogy with a form of V₆AuGa, in space group Pm-3, lies 20 meV per atom below the crystal.", "The magnetic order is undecided, since the lowest states are too close to rank with confidence. DFT often gives a metal weak moments that the real one lacks, so this one's may not be real."]}, "run_times": {"this_property": ["r²SCAN relaxation in a fixed cell, 6 runs (8 atoms, 800 k-points, spin-polarised): from 12 s (1 step) to 30 s (3 steps) on 16 vCPUs (AMD EPYC), summing to 2.5 min."]}}